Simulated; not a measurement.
{"formula": "Ti2Te", "space_group": "Cmcm", "property": "plasma frequency and Fermi velocity", "method": {"name": "r²SCAN", "program": "The DFT code and BoltzTraP2 26.3.1", "known_error": "In our tests on 28 metals, its plasma frequencies missed the measured ones by 13% in the median and were mostly too high, most of all in the magnets Fe and FeSn, at 1.7 and 2.6 times the measured."}, "notes": ["BoltzTraP2 interpolated the bands from 316 irreducible k-points. The sums over the Fermi surface are at 300 K, without spin–orbit coupling. The plasma frequency is Drude's, unscreened. All electrons are taken to have one mean free path λ, which isn't calculated. Correlations that make electrons heavier are left out."], "caution": "The crystal's structure or ground state is in some doubt; see the notes after the results.", "structure": {"cell": {"a": 3.577, "b": 13.461, "c": 4.545}, "sites": [["Ti", "4c", 0, 0.0692, 0.25], ["Ti", "4c", 0, 0.7377, 0.25], ["Te", "4c", 0, 0.3987, 0.25]], "relaxed_in": "r²SCAN", "starting_structure": "a calculated one from the Open Quantum Materials Database"}, "values": {"plasma_frequency_eV": 3.19, "rms_fermi_velocity_1e5_m_per_s": 3.47, "resistivity_times_mean_free_path_1e-16_ohm_m2": 18.3, "lowest_plasma_frequency_eV": 2.85, "highest_plasma_frequency_eV": 3.39, "resistivity_times_mean_free_path_along_best_axis_1e-16_ohm_m2": 17.6, "resistivity_times_mean_free_path_along_worst_axis_1e-16_ohm_m2": 19.1}, "ground_state": {"method": "r²SCAN", "program": "dft", "energy_above_hull_meV_per_atom": 145, "magnetic_order": "none"}, "notes_on_the_results": {"notes": ["The plasma frequency is 3.39 eV along b, 3.30 along a and 2.85 along c, with a root mean square of 3.19. On their own k-mesh, these sums have 0.59 states per eV and atom at the Fermi level.", "The resistivity times λ is 17.6 × 10⁻¹⁶ Ω m² along a, 18.3 along b and 19.1 along c, with a harmonic mean of 18.3.", "The remaining notes are on the crystal's structure and ground state.", "Another structure of this formula, one built by analogy with a form of Hf₂Te, in space group C2/m, lies 112 meV per atom below the crystal."]}, "run_times": {"this_property": ["r²SCAN single point with band energies (6 atoms, 450 k-points, bands at 136 k-points): 19 s on 4 vCPUs (Intel Xeon).", "r²SCAN single point with band energies, 2 runs (6 atoms, 450 k-points): 7 s (bands at 316 k-points) and 9 s (bands at 320 k-points) on 16 vCPUs.", "BoltzTraP2, band interpolation and Boltzmann transport, 2 runs (6 atoms, 6 bands): 3 s (136 irreducible k-points) and 3 s (316 irreducible k-points) on 4 vCPUs (AMD EPYC).", "Together these used 5.9 vCPU-minutes."]}}